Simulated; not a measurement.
{"formula": "Ba3Ni6V2O8(AsO4)4", "space_group": "P1", "property": "Bader charges", "method": {"name": "r²SCAN+U (U = 2.4 eV on Ni and 1 eV on V), with Bader's analysis of the density", "program": "our DFT code", "known_error": "In our tests on over 100 crystals, our DFT code's and VASP's mean charges of an element differed by 0.01 e in the median, and by about 0.3 e at most, in perchlorates, where our DFT code's match a calculation with all the electrons."}, "notes": ["Sites are numbered by element in the order of the structure's list, and are given only where an element's atoms differ by 0.05 e or more.", "A Bader charge is not an oxidation state: in a salt it's usually smaller, and in an alloy it also counts how the atoms share the space.", "Our own script averages the atoms' charges, and gives any maximum of the density on a bond between two like atoms of a non-metal or metalloid to those atoms.", "The remaining notes are on the crystal's structure and ground state.", "In our tests on oxides of divalent Mn or Ni, the gap in r²SCAN with a U was mostly too narrow, by up to 1.8 eV.", "r²SCAN+U can choose the wrong magnetic order, or give one to a crystal that really has none."], "values": {"mean_charges_e": {"Ba": 1.69, "Ni": 1.39, "V": 2.25, "As": 2.77, "O": -1.21}, "charges_of_unlike_sites_e": {"O1": -1.25, "O2": -1.14, "O3": -1.26, "O4": -1.25, "O5": -1.25, "O6": -1.04, "O7": -1.25, "O8": -1.25, "O9": -1.25, "O10": -1.14, "O11": -1.26, "O12": -1.25, "O13": -1.14, "O14": -1.26, "O15": -1.25, "O16": -1.14, "O17": -1.25, "O18": -1.25, "O19": -1.26, "O20": -1.25, "O21": -1.14, "O22": -1.04, "O23": -1.25, "O24": -1.14}, "mean_basin_volumes_Å3": {"Ba": 24.6, "Ni": 8.4, "V": 7.3, "As": 7.7, "O": 13.8}}, "structure": {"cell": {"a": 4.981, "b": 8.28, "c": 13.18, "alpha": 76.86, "beta": 79.1, "gamma": 72.5}, "sites": [["Ba", "1a", 0, 0, 0], ["Ba", "1a", 0.335, 0.0028, 0.3338], ["Ba", "1a", 0.6677, 0.0025, 0.6681], ["Ni", "1a", 0.1126, 0.5033, 0.2781], ["Ni", "1a", 0.2296, 0.4915, 0.0569], ["Ni", "1a", 0.4452, 0.5051, 0.6119], ["Ni", "1a", 0.5628, 0.4894, 0.3912], ["Ni", "1a", 0.7736, 0.5074, 0.9441], ["Ni", "1a", 0.8911, 0.4927, 0.724], ["V", "1a", 0.1015, 0.2769, 0.526], ["V", "1a", 0.7688, 0.2771, 0.1917], ["As", "1a", 0.2344, 0.7227, 0.809], ["As", "1a", 0.4316, 0.2784, 0.859], ["As", "1a", 0.5711, 0.7199, 0.1436], ["As", "1a", 0.9051, 0.7201, 0.4762], ["O", "1a", 0.0355, 0.6525, 0.5945], ["O", "1a", 0.0703, 0.3435, 0.1874], ["O", "1a", 0.1398, 0.9367, 0.7846], ["O", "1a", 0.16, 0.6515, 0.3768], ["O", "1a", 0.1763, 0.3463, 0.9585], ["O", "1a", 0.1967, 0.0629, 0.5496], ["O", "1a", 0.2762, 0.6521, 0.1475], ["O", "1a", 0.2995, 0.3454, 0.7411], ["O", "1a", 0.3646, 0.6559, 0.9273], ["O", "1a", 0.4022, 0.3436, 0.5227], ["O", "1a", 0.4755, 0.934, 0.1208], ["O", "1a", 0.4895, 0.6548, 0.7094], ["O", "1a", 0.5115, 0.3432, 0.2938], ["O", "1a", 0.5272, 0.0645, 0.883], ["O", "1a", 0.61, 0.6522, 0.4806], ["O", "1a", 0.6371, 0.3447, 0.0717], ["O", "1a", 0.7032, 0.6508, 0.2615], ["O", "1a", 0.727, 0.3462, 0.8543], ["O", "1a", 0.8102, 0.9344, 0.452], ["O", "1a", 0.8251, 0.653, 0.0433], ["O", "1a", 0.8434, 0.3438, 0.6277], ["O", "1a", 0.8635, 0.0631, 0.2153], ["O", "1a", 0.9388, 0.6552, 0.8135], ["O", "1a", 0.9704, 0.3432, 0.4059]], "relaxed_in": "r²SCAN+U (U = 2.4 eV on Ni and 1 eV on V)", "starting_structure": "a calculated one from the Materials Project"}, "ground_state": {"method": "r²SCAN+U", "program": "our DFT code", "energy_above_hull_meV_per_atom": 0, "magnetic_order": "ferrimagnetic"}, "notes_on_the_results": {"notes": ["The remaining notes are on the crystal's structure and ground state.", "Its opposed Ni moments are equal, as in an antiferromagnet, and it counts as ferrimagnetic only because no symmetry relates their sites."]}, "run_times": {"this_property": ["Our DFT code, r²SCAN+U single point with Bader charges (39 atoms, 112 k-points, spin-polarised): 6.0 min on 16 vCPUs (AMD EPYC)."]}}